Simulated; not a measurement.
{"formula": "Ti3NbIn2C2", "space_group": "P3m1", "property": "plasma frequency and Fermi velocity", "method": {"name": "r²SCAN", "program": "The DFT code and BoltzTraP2 26.3.1", "known_error": "In our tests on 28 metals, its plasma frequencies missed the measured ones by 13% in the median and were mostly too high, most of all in the magnets Fe and FeSn, at 1.7 and 2.6 times the measured."}, "notes": ["BoltzTraP2 interpolated the bands from 181 irreducible k-points. The sums over the Fermi surface are at 300 K, without spin–orbit coupling. The plasma frequency is Drude's, unscreened. All electrons are taken to have one mean free path λ, which isn't calculated. Correlations that make electrons heavier are left out."], "values": {"plasma_frequency_eV": 2.77, "rms_fermi_velocity_1e5_m_per_s": 4.14, "resistivity_times_mean_free_path_1e-16_ohm_m2": 29.5, "lowest_plasma_frequency_eV": 1.67, "highest_plasma_frequency_eV": 3.18, "resistivity_times_mean_free_path_along_best_axis_1e-16_ohm_m2": 21.8, "resistivity_times_mean_free_path_along_worst_axis_1e-16_ohm_m2": 101}, "structure": {"cell": {"a": 3.13, "c": 14.293}, "sites": [["Ti", "1a", 0, 0, 0], ["Ti", "1a", 0, 0, 0.3391], ["Ti", "1b", "1/3", "2/3", 0.495], ["Nb", "1b", "1/3", "2/3", 0.8351], ["In", "1a", 0, 0, 0.6635], ["In", "1b", "1/3", "2/3", 0.1699], ["C", "1c", "2/3", "1/3", 0.4169], ["C", "1c", "2/3", "1/3", 0.9236]], "relaxed_in": "r²SCAN", "starting_structure": "a calculated one, made by putting other elements into a structure from the Materials Project or the Crystallography Open Database and relaxing it with the learned potential PET-OMat"}, "ground_state": {"method": "r²SCAN", "program": "dft", "energy_above_hull_meV_per_atom": 0, "magnetic_order": "none"}, "notes_on_the_results": {"notes": ["The plasma frequency is 3.18 eV in the ab plane and 1.67 along c, with a root mean square of 2.77. On their own k-mesh, these sums have 0.26 states per eV and atom at the Fermi level.", "The resistivity times λ is 21.8 × 10⁻¹⁶ Ω m² in the ab plane and 101 along c, with a harmonic mean of 29.5."]}, "run_times": {"this_property": ["r²SCAN single point with band energies, 2 runs (8 atoms, 441 k-points): 23 s (bands at 100 k-points) and 29 s (bands at 181 k-points) on 4 vCPUs (AMD EPYC).", "r²SCAN single point with band energies (8 atoms, 441 k-points, bands at 320 k-points): 15 s on 16 vCPUs (AMD EPYC).", "BoltzTraP2, band interpolation and Boltzmann transport, 2 runs (8 atoms, 6 bands): 3 s (181 irreducible k-points) and 4 s (100 irreducible k-points) on 4 vCPUs (AMD EPYC).", "Together these used 7.9 vCPU-minutes."]}}